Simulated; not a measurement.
{"film": "amorphous In₂O₃", "defect": "one added H", "series": "Added H atoms in amorphous In₂O₃, from site to site", "method": "Plane-wave PAW DFT in our DFT code, at the one k-point (¼, ¼, ¼) and at the film's own fixed lattice. r²SCAN found the structures, with the middle of a smooth cutoff at 330 eV in the searches and then at 540 eV. HSE06, DD-PBE0 and HISS are single points at those structures, at 510 eV. DD-PBE0 has 1/ε∞ = 0.243 of exact exchange, by the film's calculated ε∞, and HISS is a double range-separated hybrid. An even number of electrons was relaxed without spin, and then tested for a lower magnetic state in r²SCAN, but in the hybrids only at saddles with a narrow gap. \"HSE06, relaxed\" is no single point, but has each structure converged again in HSE06. At each charge DFT relaxed starting structures about the site, and for a full shell that stayed there a learned potential proposed more. The lowest form at the site was taken, which needn't be the lowest in the cell. Where hops were searched, it then settled, step by step, into any lower minimum that it reaches with its electrons kept, either over less than 0.2 eV or, if that minimum is no hop away, by a way no higher than its lowest hop. Values are for the settled form unless they say otherwise. H was searched throughout one sphere, of radius 3.5 Å about an O, so its forms lie at different places. At +1 it's a hydroxyl. At −1 it was searched as H⁻ on metal, and separately as a hydroxyl beside two electrons that metals trap within 4.2 Å of the H, and a level takes the lower of those in each method unless it says otherwise. That second search mostly began by drawing two metals together as the O between them made way. It had no learned potential, hops or settling, so how fast its form arises is unknown, and charge 0 wasn't started from it. A formation energy has the Fermi level at the conduction edge, counts O from ½O₂ and H from ½H₂ at rest, and has Kumagai and Oba's correction for a charge's images. A level (q/q′) is the Fermi level at which those charges tie. Levels are counted from the same method's conduction edge in the perfect cell, with its atoms at rest, so a negative one is in the gap and a positive one in the band. That edge is at Γ, from a 2×2×2 mesh. Electrons that spread over more than a quarter of the atoms are the band's, and give no value. Atoms' shares and charges, lengths and harmonic wavenumbers are r²SCAN's. A free energy adds the ideal gas and three modes for each atom that comes or goes, and no other change in the film's vibrations or edges. To see whether the glass itself had relaxed, each full shell's form was undone, with any missing O put back in the best of up to 25 holes. A form one hop away wasn't, and may include such a gain. It's the end of one of the lowest few hops, and others may end lower. In, Ga and Zn count as bonded to O within 2.65, 2.35 and 2.5 Å, and to H within 2.45, 2.2 and 2.25. A bond to O is broken or made if it passes that by 0.15 Å on both sides. Coordinates are in Å from the O, the vacant site, the H or the middle of two H.", "film's_making": "The film is modelled by 7 cubic, periodic and stoichiometric cells of 180 atoms, with no surface and no hydrogen of their own. A learned potential cooled each from a melt, at 30 K/ps from 1,900 to 700 K, at no pressure. Most compositions were cooled more slowly, but those like this one then tend to crystallise. 5 more of this film's cells were dropped for beginning to crystallise. r²SCAN relaxed the cells to zero pressure, though a cube keeps a shear stress of about 1 GPa, and aged them: it put a vacancy (neutral, and +2) or a proton at each O, or a hydride beside each metal atom, relaxed, undid that and relaxed again, and kept any form that was over 0.04 eV lower with no O–O or metal–metal bond. A wider search can still find lower ones. A sputtered or ALD film isn't made so, and its structure may differ.", "known_errors": "At 34 sites r²SCAN's search was repeated with twice the effort and another seed. Of their 60 forms, 49 kept their energy within 0.05 eV. Seven came out lower, by up to 0.4 eV (about 30% of r²SCAN's gap), and four higher, by up to 0.75. Forms in five compositions were relaxed again in cells eight times as large, in r²SCAN at the lower cutoff and with no new search. Some bare vacancies then gave their electrons to the band, and fell by 0.4 to 1.5 eV (30% of r²SCAN's gap or more), so the small cell can hold forms that a film wouldn't. They were all three neutral ones whose filled level lay within 0.3 eV of the conduction edge, three of 13 from there to 0.7, and seven of nine at +1 within 0.6, but none of 13 deeper forms. With electrons kept at the defect, 39 levels moved by 0.05 eV (root mean square; 4% of that gap), and 81 formation energies by 0.06, but 20 others, in which more than five atoms move over 0.5 Å, by 0.18 (15%). At the same structures, 16 r²SCAN levels differed in VASP by 0.04 eV, and 40 formation energies by 0.07 (root mean squares; 3 and 5% of the gap). From each method's conduction edge, 29 levels lay on average 0.57 eV higher in r²SCAN than in the RPA with G₀W₀'s edge, and 0.40 higher in HSE06 (19 and 14% of G₀W₀'s gap). DD-PBE0's and HISS's differed from the RPA's by 2 and 5% of it (root mean squares), though their gaps are 17% wider. Those tests were made before the hydroxyl was searched at −1. With about twice the starts its energy stayed within 0.05 eV at 17 of 24 sites, fell at six, by up to 0.3 eV (about 25% of r²SCAN's gap), and rose at one, by 0.4. A site then also starts from the whole cell's other minima, which lowered about one in eight, by a median of 0.3 eV and up to 1.2. Others may be missed by as much. In cells eight times as large, 20 forms with two electrons trapped beside one H were relaxed again too. Five of the nine whose filled level lay over r²SCAN's conduction edge or within 0.3 eV of it gave them to the band, but none of 11 deeper ones. With their electrons kept, their levels moved by 0.05 eV (root mean square; 3% of r²SCAN's gap). With the hydroxyl, 13 r²SCAN levels differed in VASP by 0.02 eV (2% of the gap), and 11 lay on average 0.57 eV over the RPA's, HSE06's 0.36 over, DD-PBE0's 0.04 under and HISS's 0.06 over (19, 12, 1 and 2% of G₀W₀'s gap). The correction for images puts its whole charge at the H, which by a model of two point charges lowers its level by about 0.02 eV.", "lab_check": "We found no measured thermodynamic level or formation energy of this defect in an amorphous film, so those and their trends with composition are unchecked. r²SCAN and HSE06 make H a shallow donor in crystalline ZnO, In₂O₃ and β-Ga₂O₃, as H or muonium is observed to be, while DD-PBE0 and HISS put its (+1/−1) level 0.3 eV under β-Ga₂O₃'s conduction edge. In dense amorphous InGaZnO₄ each method makes the lowest H⁺ stabler than the lowest H⁻ up to the conduction edge, in all eight cells, and in HSE06 no neutral atom was stable at any of 58 sites, as measured carriers and muons imply. A hydroxyl beside two trapped electrons, which was searched after that check, is stabler than the cell's lowest H⁺ at the edge in one of them in DD-PBE0 and HISS, and in none in r²SCAN or HSE06. With no bar set, H⁻'s filled level there (at the 50 or so sites where it stood out from the valence band) was on average 27% shallower in HSE06 than a measured state that grows with H but may be OH's, and 3 to 6% deeper in HISS and DD-PBE0. Five of hydrogen's harmonic wavenumbers in crystalline ZnO and In₂O₃ were 5.3% from measured ones in r²SCAN (root mean square, with the stretches' anharmonicity taken out), which just misses our bar of 5%. HSE06's gap of amorphous InGaZnO₄ is 21% under measured ones, and DD-PBE0's and HISS's are 8 to 9% over.", "cell": {"atoms": "In72 O108", "side_Å": 13.46, "film's_density_g/cm³": 6.77}, "site": "cell 1, site 163, an O that was chosen at random, apart from its cell's others", "cell's_gap_eV": {"r²SCAN": 1.18, "HSE06": 2.13, "DD-PBE0": 2.75, "HISS": 3.08, "HSE06, relaxed": 2.22}, "calculated_static_permittivity_in_the_correction": 15.9, "charges": [{"charge": "+1", "starting_structures": "54, of which 12 went to another place or bonding", "hydrogen_is": "a hydroxyl", "hydrogen": [{"nearest_O_Å": 0.984, "next_O_Å": 2.04, "between_those_O_Å": 2.99, "nearest_O's_metals": "In at 2.18 Å (6 O), In at 2.23 Å (5 O), In at 2.36 Å (6 O)", "Bader_charge_e": 0.6}], "from_the_chosen_site_Å": 3.45, "film's_change": {"furthest_move": "O by 0.65 Å", "move_over_0.5_Å": "1 O", "bonds_broken": "1 In–O", "bonds_made": "2 In–O"}, "atoms_within_3.5_Å_xyz": "H 0.00 0.00 0.00; O 0.24 0.83 0.48; O 0.10 -1.79 -0.98; In 1.58 -0.16 1.97; In 0.01 2.32 -1.09; O 0.20 -1.79 1.87; In -1.28 -2.60 0.54; O 1.03 1.33 -2.59; In -0.95 2.07 2.10; O -1.67 1.46 -2.22; O 2.87 -1.20 0.82; In 1.82 -2.76 -0.26; O 0.11 0.59 3.31; In -0.43 -1.49 -3.07; O -2.99 -1.72 -0.40", "H's_wavenumbers_cm⁻¹": [3396, 1066, 729], "formation_energy_eV": {"r²SCAN": -1.22, "HSE06": -1.02, "DD-PBE0": -0.75, "HISS": -0.54}, "of_which_the_images'_correction_in_r²SCAN_eV": 0.09, "a_lower_form_one_hop_away": {"hop": "the proton moves to another O", "barrier_in_r²SCAN_eV": 0.39, "formation_energy_eV": {"r²SCAN": -1.71, "HSE06": -1.56, "DD-PBE0": -1.29, "HISS": -1.17, "HSE06, relaxed": -1.5}}, "to_add_for_a_free_energy_eV": {"for its H, against 0.05 bar of H₂": {"100 °C": 0.44}}}, {"charge": "0", "searched_without": "any start from the hydroxyl beside trapped electrons, which with one electron may be a form too, and the lowest", "starting_structures": "2, of which 2 gave electrons to the conduction band", "no_form": "r²SCAN found none here, and the hybrids weren't tried."}, {"charge": "−1", "searched_as": "H⁻ on metal", "starting_structures": "45, of which 4 went to another place or bonding and 18 gave electrons to the conduction band", "hydrogen_is": "H on metal", "hydrogen": [{"nearest_O_Å": 2.533, "its_metals": "In at 1.93 Å (5 O), In at 2.03 Å (6 O)", "Bader_charge_e": -0.46}], "from_the_chosen_site_Å": 3.2, "film's_change": {"furthest_move": "O by 1.06 Å", "move_over_0.5_Å": "1 O", "bonds_made": "1 In–O"}, "atoms_within_3.5_Å_xyz": "H 0.00 0.00 0.00; In -1.86 -0.02 0.53; In 0.29 -1.97 -0.35; O -1.58 -1.49 -1.31; O -1.08 -1.61 1.72; O 1.99 1.67 -0.11; O 1.88 -1.52 1.10; O -1.37 1.91 1.37; In 0.64 2.55 1.26; O -2.35 1.36 -1.08; In 0.64 -0.97 2.80; O 1.75 -1.59 -1.89; O 1.35 0.98 2.55; In 3.03 0.28 0.96; In -1.73 0.33 -2.73", "H's_wavenumbers_cm⁻¹": [1225, 1054, 713], "highest_filled_Kohn–Sham_level_with_over_8%_on_H,_where_near_or_over_the_valence_edge_eV": {"r²SCAN": -0.59, "HSE06": -1.31, "DD-PBE0": -1.93, "HISS": -2.06, "HSE06, relaxed": -1.39}, "formation_energy_eV": {"r²SCAN": 1.8, "HSE06": 1.68, "DD-PBE0": 1.4, "HISS": 1.27, "HSE06, relaxed": 1.65}, "of_which_the_images'_correction_in_r²SCAN_eV": 0.08, "a_lower_form_one_hop_away": {"hop": "H moves among the metals", "barrier_in_r²SCAN_eV": 0.42, "formation_energy_eV": {"r²SCAN": 1.54, "HSE06": 1.33, "DD-PBE0": 1.05, "HISS": 0.82, "HSE06, relaxed": 1.29}}, "to_add_for_a_free_energy_eV": {"for its H, against 0.05 bar of H₂": {"100 °C": 0.3, "250 °C": 0.42}}}, {"charge": "−1", "searched_as": "a hydroxyl beside two trapped electrons", "starting_structures": "97, of which 69 gave electrons to the conduction band, 5 went to another place or bonding and 3 trapped their charge elsewhere in the film", "hydrogen_is": "a hydroxyl", "hydrogen": [{"nearest_O_Å": 0.972, "next_O_Å": 2.46, "between_those_O_Å": 3.38, "nearest_O's_metals": "In at 2.24 Å (5 O), In at 2.31 Å (6 O), In at 2.44 Å (5 O)", "Bader_charge_e": 0.57}], "trapped_electrons": {"of_the_highest_filled_level": "In with 4 O has 20% (and gains 0.60 e), In with 4 O has 11% (and gains 0.32 e)", "closest_of_those_metals": "In–In at 2.99 Å, against 3.25 in the perfect film"}, "from_the_chosen_site_Å": 2.76, "film's_change": {"furthest_move": "O by 1.98 Å", "move_over_0.5_Å": "4 O and 1 In", "bonds_broken": "5 In–O", "bonds_made": "4 In–O"}, "atoms_within_3.5_Å_xyz": "H 0.00 0.00 0.00; O 0.60 0.60 0.48; O -1.71 -1.75 -0.27; O -1.53 1.53 -1.31; In 2.59 -0.41 0.36; In -0.14 0.25 2.64; In -0.72 2.64 0.18; O 1.80 -2.03 -0.63; O -1.47 1.72 1.95; O 0.98 -1.53 2.37; In -2.89 -0.14 -1.27; In -0.25 0.97 -3.05; In 0.81 -3.06 0.90; O -1.62 -0.74 -2.90; O -2.02 -1.26 2.49", "H's_wavenumbers_cm⁻¹": [3638, 879, 732], "trapped_electrons'_Kohn–Sham_level_eV": {"r²SCAN": 0.21, "HSE06": -0.11, "DD-PBE0": -0.67, "HISS": -0.41, "HSE06, relaxed": -0.4}, "formation_energy_eV": {"r²SCAN": 1.13, "HSE06": 1.01, "DD-PBE0": 0.75, "HISS": 0.83, "HSE06, relaxed": 0.93}, "of_which_the_images'_correction_in_r²SCAN_eV": 0.02, "to_add_for_a_free_energy_eV": {"for its H, against 0.05 bar of H₂": {"100 °C": 0.44}}, "relaxed_at_+1,_in_r²SCAN_at_the_lower_cutoff": {"over_the_form_given_at_+1_eV": 0.4, "film's_furthest_atom_from_its_first_place_Å": 0.6}}], "level_(+1/−1)_from_the_conduction_edge_eV": {"r²SCAN": 1.17, "HSE06": 1.01, "DD-PBE0": 0.75, "HISS": 0.68}, "that_level_with_each_form_at_−1_eV": {"searched as H⁻ on metal": {"r²SCAN": 1.51, "HSE06": 1.35, "DD-PBE0": 1.07, "HISS": 0.91}, "searched as a hydroxyl beside two trapped electrons": {"r²SCAN": 1.17, "HSE06": 1.01, "DD-PBE0": 0.75, "HISS": 0.68}}, "that_level_with_the_lower_forms_one_hop_away_eV": {"r²SCAN": 1.42, "HSE06": 1.28, "DD-PBE0": 1.02, "HISS": 1.0, "HSE06, relaxed": 1.22}, "stable_charge_at_the_conduction_edge,_before_any_hop": {"r²SCAN": "+1", "HSE06": "+1", "DD-PBE0": "+1", "HISS": "+1"}, "those_methods_agree_on_it": true, "notes": ["At charge +1, relaxing in HSE06 led to another structure, with a move of 0.6 Å, so that has no value.", "In the second form at −1, in r²SCAN and HSE06, the highest filled level lies over the conduction edge or within 0.3 eV of it, so in a larger cell the band may take its electrons.", "In the second form at −1, the film doesn't go back once the defect is undone, but in r²SCAN stays 1.63 eV over where it began."], "note_on_the_runs": "A run of rough relaxations has up to four, with the time of all and the steps of the longest.", "run_times": ["rough r²SCAN relaxations of a search, in our DFT code, 31 runs (180 to 181 atoms): 58 to 681 s each on 8 vCPUs (AMD EPYC).", "relaxations with a learned potential, and not DFT, 2 runs (181 atoms): 7 s each on one shared H100.", "r²SCAN relaxation and single point, in our DFT code, 6 runs (180 to 181 atoms): 259 to 444 s each on 8 vCPUs (AMD EPYC, Intel Xeon).", "single points in HSE06, DD-PBE0, HISS, with the search for lower states, in our DFT code, 3 runs (180 to 181 atoms): 39 to 48 s each on one H200.", "HSE06 relaxation and single point, in our DFT code, 3 runs (180 to 181 atoms): 22 to 24 s each on one H200.", "r²SCAN force constants by finite differences, in our DFT code, 3 runs (181 atoms): 308 to 1,396 s each on 8 vCPUs (AMD EPYC, Intel Xeon).", "the molecule H₂ in each method, in our DFT code (2 atoms): 69 s on one H200.", "rough r²SCAN relaxations of a search, in our DFT code, 27 runs (180 to 181 atoms): 140 to 3,924 s each on 4 vCPUs (AMD EPYC, Intel Xeon).", "single points in HSE06, DD-PBE0, HISS, with the search for lower states, in our DFT code (181 atoms): 60 s on one H100.", "HSE06 relaxation and single point, in our DFT code (181 atoms): 27 s on one H100.", "rough r²SCAN relaxations of a search, in our DFT code (180 atoms): 10 s on one H200.", "r²SCAN relaxation and single point, in our DFT code (180 atoms): 13 s on one H200.", "single points in r²SCAN, HSE06, DD-PBE0, HISS, with the search for lower states, in our DFT code (180 atoms): 135 s on one H200.", "single points in HSE06, with the search for lower states, in our DFT code (180 atoms): 39 s on one H200."]}